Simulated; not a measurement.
{"formula": "Gd3ONTe2", "space_group": "Pnma", "property": "orbital make-up of the electronic states", "method": {"name": "r²SCAN, with Löwdin's projections of the states", "program": "our DFT code", "known_error": "In our tests on 61 crystals, our DFT code and VASP agreed within 0.05 eV on a centre and 1 point on a share nine times in ten, but another choice of orbitals often changes a share by 10 to 60% of itself, and typically moves a centre by 0.1 eV, or by 0.3 for an early metal's d and 0.7 for a metal's p."}, "notes": ["Our DFT code projects the states on free atoms' orbitals, made orthogonal by Löwdin's method, and our own script averages over energy, so counts and shares are approximate.", "A shell's centre is the mean energy of the middle 80% of its filled states, over all its element's atoms, and its marks are the means around their 10% and 90% points. Its count includes its share of the bonds, so a formally empty shell has one too.", "What a shell has below the lowest energy that is counted, as in the 2s bands of N, O and F, is left out, so its count can be short.", "r²SCAN puts Gd's filled 4f states about 3 eV too high, and its empty ones too low.", "Energies are from the valence-band top, and states are counted down to −12 eV, or −17 for Te 5s. A shell may have gaps between its marks, so its centre is a mean and needn't be a level. Weight in a distant band can pull a mark far out, and the centre too.", "The shares of the highest filled and the lowest empty state are means over any states that are degenerate with them. Those within 0.3 eV can differ, since a flatter band nearby can outweigh that state.", "The rest of the states lies in shells that aren't named, such as most elements' outer s, or in no orbital, as between the atoms. Most metals' empty p shells aren't projected on, so their neighbours' counts and shares take in part of that weight.", "The d shell of Gd is wide enough to take in part of the neighbours' states, so its weight in the filled states can be too high.", "These states are calculated without spin–orbit coupling, which would split Gd 4f and Te 5p.", "The remaining notes are on the crystal's structure and ground state.", "The gap in r²SCAN is typically 20 to 30% too narrow, by our tests.", "r²SCAN can choose the wrong magnetic order, or give one to a crystal that really has none."], "values": {"filled_shells": {"Gd 5d": {"electrons_per_atom": 1.6, "centre_eV": -2.75, "lower_mark_eV": -6.9, "upper_mark_eV": -1.2}, "Gd 4f": {"electrons_per_atom": 7.1, "centre_eV": -4.35, "lower_mark_eV": -4.5, "upper_mark_eV": -4.0}, "O 2p": {"electrons_per_atom": 4.8, "centre_eV": -3.81, "lower_mark_eV": -4.8, "upper_mark_eV": -2.2}, "N 2p": {"electrons_per_atom": 4.0, "centre_eV": -1.88, "lower_mark_eV": -3.3, "upper_mark_eV": -0.8}, "Te 5s": {"electrons_per_atom": 1.7, "centre_eV": -10.46, "lower_mark_eV": -10.8, "upper_mark_eV": -9.7}, "Te 5p": {"electrons_per_atom": 4.6, "centre_eV": -1.98, "lower_mark_eV": -3.4, "upper_mark_eV": -0.7}}, "shares_within_0.3_eV_of_the_valence_band_top_percent": {"Te 5p": 79, "Gd 5d": 7, "N 2p": 7, "Gd 4f": 4, "O 2p": 2, "the rest": 2}, "shares_within_0.3_eV_of_the_conduction_band_bottom_percent": {"Gd 5d": 78, "Te 5p": 10, "Gd 4f": 4, "O 2p": 1, "N 2p": 1, "the rest": 6}, "shares_of_the_highest_filled_state_percent": {"Te 5p": 86, "Gd 5d": 5, "Gd 4f": 4, "N 2p": 3, "O 2p": 1, "the rest": 1}, "shares_of_the_lowest_empty_state_percent": {"Gd 5d": 81, "Te 5p": 8, "Gd 4f": 4, "N 2p": 1, "the rest": 6}}, "structure": {"cell": {"a": 13.458, "b": 4.096, "c": 12.21}, "sites": [["Gd", "4c", 0.0223, 0.25, 0.1208], ["Gd", "4c", 0.189, 0.25, 0.8526], ["Gd", "4c", 0.3949, 0.25, 0.1154], ["O", "4c", 0.0404, 0.25, 0.9333], ["N", "4c", 0.3697, 0.25, 0.2894], ["Te", "4c", 0.2722, 0.25, 0.5726], ["Te", "4c", 0.4337, 0.25, 0.848]], "relaxed_in": "r²SCAN", "starting_structure": "a calculated one from the Materials Project"}, "ground_state": {"method": "r²SCAN", "program": "our DFT code", "energy_above_hull_meV_per_atom": 0, "magnetic_order": "antiferromagnetic"}, "run_times": {"this_property": ["Our DFT code, r²SCAN single point with density of states (28 atoms, 54 k-points, 350-point k-mesh for the density of states, spin-polarised): 12 min on 16 vCPUs (AMD EPYC)."]}}